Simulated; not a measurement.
{"formula": "C15H12N6O3Zn", "space_group": "P-1", "property": "relaxed structure and formation energy", "method": {"name": "r²SCAN+rVV10", "program": "dft", "known_error": "On molecular and organic crystals with hydrogen in our tests, none with a Hubbard U, it put 14 formation energies 0.1 eV per atom below their measured enthalpies, and made volumes 5% too small, on average. Its competing phases and elements may have used any of our builds. Put on one zero, their energies agreed within 0.13 meV per atom in nine of ten, but about one magnetic run in fifty ended in another state."}, "notes": ["The hull is built from a list of measured and predicted phases of these elements, in the same method. Most of those were relaxed by a learned potential and then loosely by DFT, which in a few left the potential's cell as it was.", "The formation energy leaves out zero-point energy, which matters with so much hydrogen.", "An organic compound can lie far above the hull and still keep, since its bonds change only over high barriers.", "The groups are judged by their atoms' distances, and leave out bonds to metals.", "A label such as Zn1 counts that element's sites, in the structure's order.", "The formation energy is relative to hcp Zn, graphite, O₂ molecules, N₂ molecules and H₂ molecules.", "Our list of phases has no other structure of this formula, so none was compared.", "The gap in r²SCAN+rVV10 is typically 20 to 30% too narrow, by our tests."], "structure": {"cell": {"a": 7.541, "b": 8.86, "c": 12.232, "alpha": 86.57, "beta": 81.82, "gamma": 85.98}, "sites": [["Zn", "1a", 0, 0, 0], ["Zn", "1g", 0, 0.5, 0.5], ["C", "2i", 0.0206, 0.3777, 0.263], ["C", "2i", 0.0867, 0.1543, 0.5674], ["C", "2i", 0.1335, 0.026, 0.7401], ["C", "2i", 0.1895, 0.7111, 0.1101], ["C", "2i", 0.1602, 0.0298, 0.6247], ["C", "2i", 0.2768, 0.919, 0.5702], ["C", "2i", 0.291, 0.2364, 0.9801], ["C", "2i", 0.3445, 0.9653, 0.29], ["C", "2i", 0.3687, 0.8573, 0.4759], ["C", "2i", 0.3914, 0.418, 0.4036], ["C", "2i", 0.3921, 0.7926, 0.5789], ["C", "2i", 0.4163, 0.8558, 0.3613], ["C", "2i", 0.4274, 0.68, 0.7601], ["C", "2i", 0.4549, 0.255, 0.681], ["C", "2i", 0.4752, 0.6829, 0.645], ["O", "2i", 0.0349, 0.4994, 0.6668], ["O", "2i", 0.143, 0.172, 0.0497], ["O", "2i", 0.213, 0.8378, 0.0323], ["N", "2i", 0.0258, 0.2589, 0.5207], ["N", "2i", 0.1159, 0.0227, 0.8359], ["N", "2i", 0.2783, 0.4986, 0.4473], ["N", "2i", 0.2843, 0.0569, 0.2316], ["N", "2i", 0.3456, 0.3479, 0.7113], ["N", "2i", 0.3805, 0.6827, 0.8546], ["H", "2i", -0.0178, 0.2698, 0.3045], ["H", "2i", 0.0395, 0.6052, 0.8131], ["H", "2i", 0.0873, 0.6398, 0.0897], ["H", "2i", 0.1502, 0.4516, 0.6844], ["H", "2i", 0.1477, 0.7539, 0.1919], ["H", "2i", 0.1664, 0.3735, 0.243], ["H", "2i", 0.1877, 0.1321, 0.1185], ["H", "2i", 0.2744, 0.7954, 0.9633], ["H", "2i", 0.3165, 0.6435, 0.1101], ["H", "2i", 0.2401, 0.2936, 0.9088], ["H", "2i", 0.3501, 0.3177, 0.0256], ["H", "2i", 0.394, 0.1485, 0.9518]], "relaxed_in": "r²SCAN+rVV10", "before_relaxation": {"source": "a measured one from the Crystallography Open Database", "space_group": "P-1", "cell": {"a": 7.799, "b": 8.876, "c": 12.456, "alpha": 87.5, "beta": 81.43, "gamma": 85.62}, "sites": [["Zn", "1a", 0, 0, 0], ["Zn", "1g", 0, 0.5, 0.5], ["C", "2i", 0.0245, 0.362, 0.2681], ["C", "2i", 0.0843, 0.1516, 0.5721], ["C", "2i", 0.1264, 0.0186, 0.7401], ["C", "2i", 0.1548, 0.6926, 0.1015], ["C", "2i", 0.1569, 0.0248, 0.6254], ["C", "2i", 0.2761, 0.9167, 0.5706], ["C", "2i", 0.3201, 0.2019, 0.9742], ["C", "2i", 0.3498, 0.9556, 0.292], ["C", "2i", 0.3709, 0.8558, 0.4773], ["C", "2i", 0.3859, 0.4114, 0.4034], ["C", "2i", 0.3931, 0.7932, 0.5791], ["C", "2i", 0.4227, 0.8522, 0.3651], ["C", "2i", 0.4287, 0.685, 0.7579], ["C", "2i", 0.4459, 0.258, 0.6762], ["C", "2i", 0.4769, 0.6872, 0.6438], ["O", "2i", 0.0436, 0.5207, 0.6596], ["O", "2i", 0.1712, 0.1502, 0.0434], ["O", "2i", 0.1818, 0.8179, 0.0271], ["N", "2i", 0.0252, 0.2577, 0.5306], ["N", "2i", 0.1034, 0.0129, 0.8335], ["N", "2i", 0.2713, 0.4893, 0.4436], ["N", "2i", 0.2918, 0.0394, 0.2314], ["N", "2i", 0.3368, 0.3474, 0.7063], ["N", "2i", 0.3828, 0.6869, 0.85], ["H", "2i", 0.023, 0.2644, 0.308], ["H", "2i", 0.0469, 0.6394, 0.7902], ["H", "2i", 0.0519, 0.6432, 0.0884], ["H", "2i", 0.137, 0.479, 0.677], ["H", "2i", 0.137, 0.728, 0.176], ["H", "2i", 0.1443, 0.3803, 0.2367], ["H", "2i", 0.199, 0.119, 0.1045], ["H", "2i", 0.248, 0.784, 0.9716], ["H", "2i", 0.2568, 0.6202, 0.0913], ["H", "2i", 0.2824, 0.2625, 0.9132], ["H", "2i", 0.384, 0.2639, 0.0156], ["H", "2i", 0.3959, 0.1147, 0.9464]]}}, "values": {"formation_energy_eV_per_atom": -0.009, "energy_above_hull_meV_per_atom": 384, "cohesive_energy_eV_per_atom": 4.95, "band_gap_eV": 2.99, "gap_is_direct": false, "least_direct_gap_eV": 3.01, "density_g_per_cm3": 1.61, "volume_Å3_per_atom": 10.89, "magnetic_order": "none", "covalent_groups_of_non_metals_per_formula_unit": {"CH4O": 3, "C12N6": 1}, "dimensions_of_bonding": 2, "is_polar": false, "nearest_neighbours_Å": {"O–H": 0.98, "C–H": 1.09, "C–N": 1.16, "C–C": 1.38, "Zn–N": 2.08, "Zn–O": 2.09}, "neighbours": {"Zn1": "2 N at 2.08 Å and 4 O (2 at 2.09 and 2 at 2.14 Å) [ZnN₂O₄ octahedron, angles 86 to 94°]", "Zn2": "2 O at 2.09 Å and 4 N (2 at 2.11 and 2 at 2.13 Å) [ZnO₂N₄ octahedron, angles 86 to 94°]", "C1, C4 and C7": "3 H at 1.09 to 1.10 Å and 1 O at 1.43 Å", "C2, C3, C8, C10, C13 and C14": "1 N at 1.16 Å and 1 C at 1.39 to 1.40 Å (N–C–C 177 to 179°)", "C5, C6, C9, C11, C12 and C15": "3 C at 1.38 to 1.40 Å", "O1, O2 and O3": "1 H at 0.98 to 0.99 Å, 1 C at 1.43 Å and 1 Zn at 2.09 to 2.14 Å (C–O–Zn 123 to 125°)", "N1, N2 and N3": "1 C at 1.16 Å and 1 Zn at 2.08 to 2.13 Å (C–N–Zn 138 to 161°)", "N4, N5 and N6": "1 C at 1.16 Å", "H1, H2, H3, H5, H6, H9, H10, H11 and H12": "1 C at 1.09 to 1.10 Å", "H4 and H7": "1 O at 0.99 Å, facing 1 N at 1.73 to 1.74 Å (O–H···N 174 to 175°)", "H8": "1 O at 0.98 Å, facing 1 N at 1.78 Å (O–H···N 168°)"}, "lowest_mixture_of_other_formulas": [{"formula": "C", "share_of_atoms": 0.338}, {"formula": "NH4CH2O2N", "space_group": "Ibam", "share_of_atoms": 0.297, "formation_energy_eV_per_atom": -0.731, "structure_is_from": "the Materials Project"}, {"formula": "C3H6N6", "space_group": "P2_1/c", "share_of_atoms": 0.203, "formation_energy_eV_per_atom": -0.23}, {"formula": "NH3", "space_group": "P2_13", "share_of_atoms": 0.108, "formation_energy_eV_per_atom": -0.365, "structure_is_from": "the Materials Project"}, {"formula": "ZnO", "space_group": "P6_3mc", "share_of_atoms": 0.054, "formation_energy_eV_per_atom": -1.665, "structure_is_from": "the Materials Project"}], "energy_above_that_mixture_meV_per_atom": 384}, "measured": ["Measured at 123 K: a = 7.799 Å, b = 8.876 Å, c = 12.456 Å, α = 87.50°, β = 81.43° and γ = 85.62° (Inorganic Chemistry, 2011; COD 4325674). The relaxed volume is 5.2% smaller. In the measured cell, the relaxed fractional coordinates put the farthest atom 0.60 Å from its measured place."], "notes_on_the_results": {"notes": ["DFT reaches this structure both by itself and after a learned potential has taken the relaxation's first steps. No distortion of lower symmetry was looked for, except any that an order of spins or orbitals brings, so the crystal may be unstable against one.", "Its volume ends 5% smaller than in the measured structure from which it began. The calculation leaves out thermal and zero-point expansion.", "The strongest bonds, judged by their lengths, form layers, and the shortest contact between those is N–H at 1.73 Å. Between atoms other than H it is O–N at 2.72 Å.", "No moments survive from a start with parallel spins.", "The band gap is indirect, from the zone-boundary point k = (0, 0.5, 0.5) to the zone-boundary point k = (0, 0, 0.5). The least direct gap lies at a point near k = (0.1, −0.4, 0.49). Here k is in the reciprocal axes of the conventional cell."]}, "run_times": {"relaxation_and_ground_state": ["The learned potential PET-MAD, first guess at the structure, which DFT may not use (74 atoms): 52 s on 4 vCPUs (AMD EPYC).", "r²SCAN+rVV10 single point, 2 runs (74 atoms, 12 k-points, spin-polarised): 16 to 19 s each on 16 vCPUs (AMD EPYC).", "r²SCAN+rVV10 relaxation, 5 runs (74 atoms): from 13 s (12 k-points, 2 steps) to 44 s (12 k-points, 11 steps) on 16 vCPUs (AMD EPYC), summing to 2.7 min.", "r²SCAN+rVV10 single point with band energies, 2 runs (74 atoms, 12 k-points): 30 s (bands at 60 k-points) and 52 s (bands at 84 k-points) on 16 vCPUs (AMD EPYC).", "Together these used 77 vCPU-minutes."]}}